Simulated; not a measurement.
{"formula": "La3Au2", "space_group": "I4/mmm", "property": "relaxed structure and formation energy", "method": {"name": "r²SCAN", "program": "our DFT code", "known_error": "On alloys and other crystals with few anions or none in our tests, it missed measured formation enthalpies by 0.05 eV per atom and volumes by 1.5% on average. Its competing phases and elements may have used any of our builds. Put on one zero, their energies agreed within 0.13 meV per atom in nine of ten, but about one magnetic run in fifty ended in another state."}, "notes": ["A learned potential took the relaxation's first steps, and DFT finished it. No distortion of lower symmetry was looked for, except any that an order of spins or orbitals brings, so the crystal may be unstable against one.", "The values with spin–orbit coupling rest on a further run, with no atom moved and the spins started along c. All the others leave it out. In our tests on six compounds, our DFT code and VASP differed by 0.01 eV per atom on average in the coupling's effect on the formation energy.", "The hull is built from a list of measured and predicted phases of these elements, in the same method. Most of those were relaxed by a learned potential and then loosely by DFT, which in a few left the potential's cell as it was.", "In our tests the cohesive energies of 22 transition metals missed by 0.4 eV per atom on average, and a compound carries its elements' errors in proportion.", "The states at the Fermi level are averaged over about 0.1 eV.", "A label such as La1 counts that element's sites, in the structure's order.", "The formation energy is relative to double hcp La and fcc Au.", "r²SCAN can give a metal moments that are too large, or that the real one lacks, and can choose the wrong order."], "caution": "Some of these results are doubtful; see the notes after them.", "values": {"formation_energy_eV_per_atom": -0.679, "energy_above_hull_meV_per_atom": 60, "cohesive_energy_eV_per_atom": 4.41, "band_gap_eV": 0.0, "states_at_fermi_level_per_eV_per_atom": 0.89, "unenhanced_sommerfeld_coefficient_mJ_per_K2_per_mol_of_atoms": 2.11, "density_g_per_cm3": 9.14, "volume_Å3_per_atom": 29.45, "magnetic_order": "antiferromagnetic", "kind_of_order_is_decided_in_this_method": true, "net_moment_μB_per_formula_unit": 0.0, "formation_energy_with_spin_orbit_eV_per_atom": -0.694, "band_gap_with_spin_orbit_eV": 0.0, "states_at_fermi_level_with_spin_orbit_per_eV_per_atom": 0.86, "dimensions_of_bonding": 3, "is_polar": false, "nearest_neighbours_Å": {"La–Au": 3.2}, "neighbours": {"La1": "8 Au at 3.31 Å and 6 La (2 at 3.65 and 4 at 3.81 Å)", "La2": "4 Au at 3.20 Å and 9 La (1 at 3.65, 4 at 3.81 and 4 at 3.91 Å)", "Au": "8 La (4 at 3.20 and 4 at 3.31 Å) [cube]"}, "shortest_distances_of_other_pairs_Å": {"Au–Au": 3.81}, "lowest_mixture_of_other_formulas": [{"formula": "La2Au", "space_group": "Pnma", "share_of_atoms": 0.6, "formation_energy_eV_per_atom": -0.632, "structure_is_from": "the Materials Project"}, {"formula": "LaAu", "space_group": "Cmcm", "share_of_atoms": 0.4, "formation_energy_eV_per_atom": -0.9, "structure_is_from": "the Materials Project"}], "energy_above_that_mixture_meV_per_atom": 60}, "structure": {"cell": {"a": 3.81, "c": 20.286}, "sites": [["La", "2a", 0, 0, 0], ["La", "4e", 0, 0, 0.1802], ["Au", "4e", 0, 0, 0.405]], "relaxed_in": "r²SCAN", "before_relaxation": {"source": "a calculated one from the Alexandria database", "space_group": "I4/mmm", "cell": {"a": 3.825, "c": 19.711}, "sites": [["La", "2a", 0, 0, 0], ["La", "4e", 0, 0, 0.1851], ["Au", "4e", 0, 0, 0.4025]]}}, "notes_on_the_results": {"notes": ["Another structure of this formula, one built by analogy with a form of Y₃Au₂, in space group P4/mbm, lies 24 meV per atom below the crystal. That structure has a formation energy of −0.703 eV per atom and 29.3 Å³ per atom, and is listed with 10 atoms in its primitive cell. On its own mesh of k-points, that structure's gap is zero in r²SCAN."]}, "run_times": {"relaxation_and_ground_state": ["The learned potential PET-MAD, first guess at the structure, which DFT may not use (5 atoms): 13 s on 4 vCPUs (Intel Xeon).", "Our DFT code, r²SCAN single point, 12 runs: from 9 s (5 atoms, 243 k-points, light settings) to 81 s (10 atoms, 128 k-points, spin-polarised, light settings) on 4 vCPUs, summing to 7.0 min.", "Our DFT code, r²SCAN single point, 3 runs (10 atoms, spin-polarised): from 15 s (392 k-points) to 24 s (196 k-points, light settings) on 16 vCPUs, summing to 63 s.", "Our DFT code, r²SCAN relaxation (5 atoms, 256 k-points, spin-polarised, 5 steps): 33 s on 4 vCPUs (AMD EPYC).", "Our DFT code, r²SCAN single point with band energies (10 atoms, 392 k-points, bands at 96 k-points, spin-polarised): 29 s on 16 vCPUs (AMD EPYC).", "Our DFT code, r²SCAN single point with density of states (10 atoms, 98 k-points, 784-point k-mesh for the density of states, spin-polarised): 20 s on 16 vCPUs (AMD EPYC).", "Our DFT code, r²SCAN+SOC single point with density of states (10 atoms, 98 k-points, 784-point k-mesh for the density of states): 79 s on 16 vCPUs (AMD EPYC).", "Together these used 82 vCPU-minutes."]}}